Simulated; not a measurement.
{"formula": "GaAl7N8", "space_group": "Cm", "property": "a dopant's or impurity's charge states, levels and formation energy", "of": {"defect": "Gd on Ga's site"}, "series": ["Guests on Ga's site in GaAl7N8 (Cm)", "Gd on Ga's site in different crystals"], "results": {"r²SCAN": {"method": {"name": "r²SCAN supercell at one k-point, searched from several starting structures in PBEsol, corrected for its size, and set against HSE06's band edges, with the energies of the states that are stable or nearly so from a larger supercell of 128 atoms, with the 4f electrons of Gd held in the core, as many as Gd³⁺ has", "program": "VASP 6.6.1 for the supercells and the alignment of the band edges, and our DFT code for the host's permittivities, gap in HSE06 and competing phases, with our own scripts for the search, the relaxations and the size correction", "known_error": "As it's run here, against 16 measured levels of s and p elements on a site (12 in Si or Ge), this method was 0.09 eV off on average, or 7% of the gap (34% at worst), where guessing mid-gap is 31% off. That passed our mark. It gave no value for 2 more. The tests of the method as it's run here weren't blind: the calculation, and our rules for which values count, were refined after results on those cases had been seen, though nothing was fitted to them. Any level at which the 4f shell of Gd gains or loses an electron is missing, and so is any charge that needs one. Localised holes have come out as much as 0.8 eV too deep, which for Zn in Ga₂O₃ was 108% of the measured depth. Formation energies were checked only for 8 interstitial 3d metals in Si, and were 0.43 eV (16%) from measured ones on average, and mostly too low.", "formation_energies": "They are VASP's, all raised by 0.21 eV, which is our DFT code's difference from it on single points at a charge of 0, each with its own elements. That is because VASP's PAW files here are lighter."}, "values": {"host_band_gap_in_HSE06_eV": 5.23, "stable_charges": [1, 0], "transition_levels": [{"charges": "+1/0", "rests_on": "the carrier's orbital in the distorted cell without it, which avoids self-interaction", "above_valence_band_eV": 0.58, "below_conduction_band_eV": 4.65, "kind": "hole localised at the defect"}], "formation_energy_with_fermi_level_at_valence_band_top_eV": {"+1": 1.88, "0": 2.46, "-1": 8.26}, "formation_energy_with_fermi_level_in_mid_gap_eV": 2.46, "growth_for_these_energies": {"favours_the_defect": "most", "chemical_potentials_from_elements_at_0_K_eV": {"Gd": -2.37, "Ga": -0.03}, "in_equilibrium_with": ["solid GaN from the Materials Project", "solid GdN from the Materials Project"]}, "unpaired_electrons_outside_4f_shells": {"+1": 1, "0": 0}, "capture_of_a_carrier": {"charge_before": 1, "captures": "electron", "zero_phonon_line_eV": 4.65, "relaxation_energy_eV": 0.64, "mean_phonon_energy_meV": 71, "huang_rhys_factor": 9.1, "classical_barrier_to_nonradiative_capture_eV": 6.27, "emission_peak_if_radiative_eV": 4.01, "emission_width_at_300_K_eV": 0.53}}, "bader_charges": {"method": "Bader's partition of r²SCAN's density in our DFT code, on VASP's structures and spins, in units of e. They are usually much smaller than formal charges.", "by_the_cell's_charge": {"0": {"guest": 1.86, "atom_that_it_replaces": 1.65, "nearest_neighbours": [{"element": "N", "count": 4, "mean_charge": -2.34, "in_the_perfect_crystal": -2.29}]}}}, "second_code": {"method": "Our DFT code repeated the stable states in r²SCAN as single points on VASP's structures and spins, with its own PAW files and its own energies of the elements. It then searched each for a lower electronic state, with the spin free and the atoms held. The structures, the band edges, any change in a larger supercell and any hydrogen-like estimate are taken from the first calculation, so those aren't checked. For a localised carrier only the closed shell at its structure was repeated, since its energy is taken from that.", "levels_above_valence_band": {"(+1/0)": {"VASP_eV": 0.58, "dft_eV": 0.55, "difference_as_percent_of_the_gap": -0.6}}, "formation_energy_from_the_elements_in_mid_gap": {"VASP_eV": -0.1, "dft_eV": 0.11}, "search_by_charge": {"0": "It found no state more than 0.05 eV lower."}}}, "HSE06": {"method": {"name": "HSE06 supercell at one k-point, with the atoms relaxed from where r²SCAN left them after a search in PBEsol, and corrected for its size, with r²SCAN's changes of energy in a larger supercell of 128 atoms, with the 4f electrons of Gd held in the core, as many as Gd³⁺ has", "program": "Our DFT code, after the semilocal runs in VASP 6.6.1, with our own scripts for the search, the relaxations and the size correction", "known_error": "As it's run here, against 18 measured levels of s and p elements on a site (13 in Si or Ge), this method was 0.08 eV off on average, or 9% of the gap (36% at worst), and mostly too high, where guessing mid-gap is 32% off. That passed our mark. The tests of the method as it's run here weren't blind: the calculation, and our rules for which values count, were refined after results on those cases had been seen, though nothing was fitted to them. Any level at which the 4f shell of Gd gains or loses an electron is missing, and so is any charge that needs one. It usually binds a localised hole less deeply than the study in r²SCAN does."}, "values": {"host_band_gap_eV": 5.23, "stable_charges": [1, 0], "transition_levels": [{"charges": "+1/0", "above_valence_band_eV": 0.24, "below_conduction_band_eV": 4.98}], "capture_of_a_carrier": {"charge_before": 1, "captures": "electron", "zero_phonon_line_eV": 4.98, "relaxation_energy_eV": 0.75, "mean_phonon_energy_meV": 71, "huang_rhys_factor": 10.5, "classical_barrier_to_nonradiative_capture_eV": 6.0, "emission_peak_if_radiative_eV": 4.24, "emission_width_at_300_K_eV": 0.58}}}, "DD-RSH-CAM": {"method": {"name": "DD-RSH-CAM supercell at one k-point, with the atoms relaxed from where r²SCAN left them after a search in PBEsol, and corrected for its size, with r²SCAN's changes of energy in a larger supercell of 128 atoms, with the 4f electrons of Gd held in the core, as many as Gd³⁺ has", "program": "Our DFT code, after the semilocal runs in VASP 6.6.1, with our own scripts for the search, the relaxations and the size correction", "known_error": "As it's run here, against 16 measured levels of s and p elements on a site (13 in Si or Ge), this method was 0.10 eV off on average, or 10% of the gap (42% at worst), and mostly too high, where guessing mid-gap is 31% off. That passed our mark. It gave no value for 2 more. The tests of the method as it's run here weren't blind: the calculation, and our rules for which values count, were refined after results on those cases had been seen, though nothing was fitted to them. Any level at which the 4f shell of Gd gains or loses an electron is missing, and so is any charge that needs one. Localised holes have come out over 1 eV too deep, which for Li in MgO is over 150% of the measured depth."}, "values": {"host_band_gap_eV": 5.99, "stable_charges": [1, 0], "transition_levels": [{"charges": "+1/0", "above_valence_band_eV": 0.86, "below_conduction_band_eV": 5.12}], "capture_of_a_carrier": {"charge_before": 1, "captures": "electron", "zero_phonon_line_eV": 5.12, "relaxation_energy_eV": 0.83, "mean_phonon_energy_meV": 71, "huang_rhys_factor": 11.6, "classical_barrier_to_nonradiative_capture_eV": 5.6, "emission_peak_if_radiative_eV": 4.3, "emission_width_at_300_K_eV": 0.61}}}}, "agreement": "The functionals r²SCAN, HSE06 and DD-RSH-CAM agree that this defect can turn positive (a donor level), and that it is stable at a charge of +1 and 0. A level counts here however deep it is, and needn't dope the crystal. The one level that can be compared is (+1/0): r²SCAN, HSE06 and DD-RSH-CAM put it 11%, 5% and 14% of the way up their gaps, and differ by 9% of the gap. These results aren't independent: the hybrids start from r²SCAN's structures and spins, or from each other's, and try no other charge, and r²SCAN takes HSE06's band edges.", "formation_energy_from_the_elements_in_mid_gap": {"about": "The guest comes from its element at 0 K, and any atom that it replaces returns to its own, so no compound limits their chemical potentials. The Fermi level is in the middle of HSE06's gap, and each method has its own lowest charge there. The elements have r²SCAN's structures and magnetic orders in each method, but for weak moments and moves worth under 0.05 eV, and any change that r²SCAN found in a larger supercell is added in each. Unless it's noted otherwise, the r²SCAN and rev-vdW-DF2 values are VASP's, shifted by our DFT code's difference from it on single points in r²SCAN. The HSE06 value comes from the same code and supercells as its levels, with no dispersion forces. The rev-vdW-DF2 value comes from single points in VASP on r²SCAN's structures and spins, at each charge within 0.5 eV of the lowest in r²SCAN. HSE06's and rev-vdW-DF2's formation energies haven't been checked against measurements. The shift of VASP's values is 0.21 eV upwards. The 4f electrons of Gd are held in the core, in the metal too, which may move all these values alike by some tenths of an eV.", "r²SCAN": {"program": "VASP, shifted towards our DFT code", "charge": 0, "energy_eV": 0.11}, "HSE06": {"program": "our DFT code", "charge": 0, "energy_eV": 0.2, "by_charge_with_fermi_level_at_valence_band_top_eV": {"+1": -0.04, "0": 0.2}}, "rev-vdW-DF2": {"program": "VASP, shifted towards our DFT code", "charge": 0, "energy_eV": 0.25}, "agreement": {"on_the_sign": "they agree", "spread_eV": 0.14, "spread_as_percent_of_the_mean_size": 75}}, "explaining_quantities": {"about": "These are for the first supercell, and the charges that came out stable, except those whose energy is only an estimate. Each functional relaxes from the last one's structure, and stops once it's predicted to gain under 8 meV more (16 in r²SCAN, after its first step), so distances may be a few hundredths of an Å off its own minimum, or still the last one's. One k-point can split bonds that should be equal, by as much as 6% for a soft centre in a narrow gap, and so a splitting of that size doesn't show a real distortion. A guest's move off its site may be false too. Orbitals are Kohn–Sham ones at the supercell's one k-point, which misses the band edges, and count from that functional's own valence-band top with no correction for the cell's charge, so they aren't transition levels. The nearest atoms needn't all be bonded.", "host_band_edges_on_r²SCAN's_structure_with_the_mean_potentials_aligned": {"r²SCAN": {"valence_band_top_eV": 0.0, "conduction_band_bottom_eV": 4.48}, "HSE06": {"valence_band_top_eV": -0.63, "conduction_band_bottom_eV": 4.59}}, "host_static_permittivity_in_r²SCAN_principal_values": [8.0, 8.0, 9.3], "r²SCAN": {"moments_and_shares": "within VASP's atomic spheres", "nearest_atoms_of_the_replaced_atom_Å": {"N": [1.94, 1.94, 1.94, 1.95]}, "by_charge": {"+1": {"nearest_atoms_Å": {"N": [2.16, 2.16, 2.2, 2.22]}, "guest_off_its_site_Å": 0.17, "largest_move_of_a_host_atom_Å": 0.42, "percent_of_the_trapped_carrier_on_the_guest": 25}, "0": {"nearest_atoms_Å": {"N": [2.19, 2.19, 2.2, 2.23]}, "guest_off_its_site_Å": 0.04, "largest_move_of_a_host_atom_Å": 0.27, "the_cell's_moment_μB": 0, "highest_filled_orbital": {"eV": -0.06, "percent_on_the_guest": 21}, "lowest_empty_orbital": {"eV": 5.44, "percent_on_the_guest": 14}}}}, "HSE06": {"moments_and_shares": "Hirshfeld's and Voronoi's, in our DFT code", "nearest_atoms_of_the_replaced_atom_Å": {"N": [1.93, 1.93, 1.94, 1.95]}, "by_charge": {"+1": {"nearest_atoms_Å": {"N": [2.16, 2.16, 2.22, 2.22]}, "guest_off_its_site_Å": 0.16, "largest_move_of_a_host_atom_Å": 0.44, "the_cell's_moment_μB": 1, "moment_on_the_guest_μB": 0.09, "highest_filled_orbital": {"eV": -0.2, "percent_on_the_guest": 1}, "lowest_empty_orbital": {"eV": 1.15, "percent_on_the_guest": 9}}, "0": {"nearest_atoms_Å": {"N": [2.17, 2.18, 2.18, 2.23]}, "guest_off_its_site_Å": 0.05, "largest_move_of_a_host_atom_Å": 0.26, "the_cell's_moment_μB": 0, "highest_filled_orbital": {"eV": -0.12, "percent_on_the_guest": 4}, "lowest_empty_orbital": {"eV": 6.18, "percent_on_the_guest": 6}}}}, "DD-RSH-CAM": {"moments_and_shares": "Hirshfeld's and Voronoi's, in our DFT code", "nearest_atoms_of_the_replaced_atom_Å": {"N": [1.93, 1.93, 1.94, 1.95]}, "by_charge": {"+1": {"nearest_atoms_Å": {"N": [2.17, 2.17, 2.23, 2.23]}, "guest_off_its_site_Å": 0.16, "largest_move_of_a_host_atom_Å": 0.44, "the_cell's_moment_μB": 1, "moment_on_the_guest_μB": 0.09, "highest_filled_orbital": {"eV": -0.21, "percent_on_the_guest": 1}, "lowest_empty_orbital": {"eV": 2.43, "percent_on_the_guest": 10}}, "0": {"nearest_atoms_Å": {"N": [2.18, 2.18, 2.19, 2.23]}, "guest_off_its_site_Å": 0.04, "largest_move_of_a_host_atom_Å": 0.27, "the_cell's_moment_μB": 0, "highest_filled_orbital": {"eV": -0.14, "percent_on_the_guest": 4}, "lowest_empty_orbital": {"eV": 7.03, "percent_on_the_guest": 3}}}}}, "structure": {"host": {"relaxed_in": "r²SCAN", "relaxed_by": "our DFT code", "cell": {"a": 10.019, "b": 6.231, "c": 7.364, "beta": 132.87}, "sites": [["Ga", "2a", 0, 0, 0], ["Al", "2a", 0.0854, 0, 0.6667], ["Al", "2a", 0.5012, 0, 0.0005], ["Al", "2a", 0.5827, 0, 0.666], ["Al", "4b", 0.2511, 0.2502, 0.5008], ["Al", "4b", 0.3348, 0.2494, 0.1681], ["N", "2a", 0.3109, 0, 0.0007], ["N", "2a", 0.3929, 0, 0.6667], ["N", "2a", 0.8052, 0, 1], ["N", "2a", 0.8928, 0, 0.6602], ["N", "4b", 0.0613, 0.2506, 0.5008], ["N", "4b", 0.1471, 0.2548, 0.1709]], "starting_structure": "an ordered model of a disordered alloy, made by putting other elements into a structure from the Materials Project or the Crystallography Open Database and relaxing it with the learned potential PET-OMat"}, "defect_in_r²SCAN": {"supercell_vectors_Å": [[-5.009, -6.231, -5.396], [5.009, -6.231, 5.396], [-5.01, -6.231, 5.398]], "the_16_nearest_atoms_from_the_guest_by_charge_Å": {"+1": [["N", 0.57, -1.74, 1.15], ["N", 0.57, 1.74, 1.15], ["N", 0.66, 0.0, -2.1], ["N", -2.22, 0.0, 0.13], ["N", 2.92, 0.0, 0.12], ["Al", 2.58, 0.0, -1.75], ["Al", 2.44, 1.61, 1.08], ["Al", 2.44, -1.61, 1.08], ["Al", -0.12, 1.64, -2.67], ["Al", -0.12, -1.64, -2.67], ["Al", -0.09, 3.16, 0.16], ["Al", -0.09, -3.16, 0.16], ["Al", -2.69, 0.0, -1.68], ["Al", -2.65, -1.57, 1.05], ["Al", -2.65, 1.57, 1.05], ["Al", -0.1, 1.59, 2.87]], "0": [["N", 0.66, -1.8, 1.06], ["N", 0.66, 1.8, 1.06], ["N", 0.68, 0.0, -2.09], ["N", -2.23, 0.0, 0.01], ["N", 2.99, 0.0, 0.02], ["Al", 2.51, -1.61, 0.95], ["Al", 2.51, 1.61, 0.95], ["Al", 2.53, 0.0, -1.86], ["Al", -0.02, -3.17, 0.03], ["Al", -0.03, -1.57, -2.76], ["Al", -0.02, 3.18, 0.03], ["Al", -0.03, 1.57, -2.76], ["Al", -2.62, 0.0, -1.81], ["Al", -2.61, -1.58, 0.93], ["Al", -2.62, 1.58, 0.93], ["Al", -0.03, -1.61, 2.76]]}}}, "notes": {"on all the methods": ["Charges from +2 to −2 were calculated, in a supercell of 64 atoms whose images lie 9.6 Å apart. There, at one mean-value k-point, away from Γ, VASP relaxed 38 defect structures with PBEsol, and then, with r²SCAN, the best at each charge that the defect held. A relaxation stops, often at its first step in the second functional, once it is predicted to gain under 4 meV more in the first or 8 meV in the second (16 after its first step), and that gain is counted. One that runs out of steps may have up to 50 meV left. The size correction (after Kumagai and Oba) uses a static permittivity of 8.0 to 9.3 by axis. Of the structures in PBEsol, 8 began from random distortions, at charges of +1 and 0. Where PBEsol left other forms near the best there, the lowest few were relaxed in r²SCAN too. Last, two in PBEsol began from the best structure of a nearby charge. That stage found no clearly lower state that is counted.", "The 4f electrons of Gd are held in the core, so any band edge, level or trapping that they would bring is left out.", "An electron that might trap itself beside it wasn't sought.", "Only the nearest neighbours are listed, so longer bonds may be left out.", "Every value leaves out spin–orbit coupling, which in r²SCAN hardly changes the host's gap.", "The host was relaxed with its symmetry kept. On a coarser k-mesh that both codes took, VASP's gap with the supercell's PAW files differs from our DFT code's in HSE06 by −0.008 eV (−0.2%), and in DD-RSH-CAM by −0.045 eV (−0.7%). The conduction-band bottom is set by our DFT code's gap, so depths below it from VASP's cells would change by as much against VASP's own.", "DD-RSH-CAM's share of exact exchange comes from the electronic permittivity in r²SCAN, and wasn't made self-consistent. Fitted to the screening in the random-phase approximation on r²SCAN's bands, its inverse range is 1.44 Å⁻¹.", "The search can still miss a lower structure. In 91 settled defects of a random sample, twelve further random starting structures at each charge that they held lowered the least energy at some Fermi level by over 0.1 eV in 11, in r²SCAN's first supercell. The median of those falls was 0.4 eV (17% of the gap), and the largest 1.9 eV. Counting unstable charges too, 27 of 424 states fell by over 0.1 eV. This record's values include no such further random structures.", "To scale any error here, 0.1 eV is 1.9% of this crystal's gap in HSE06. The tests and other runs of ours that the methods' notes cite mostly used earlier builds of the programs."], "on r²SCAN": ["Aligned by the mean electrostatic potential, HSE06's valence-band top lies 0.63 eV below r²SCAN's, and its conduction-band bottom 0.11 eV above r²SCAN's, whose gap is 4.48 eV with the supercell's settings. Unless it is said below, a deep level stays put while those edges move, so its depth changes by that edge's shift.", "With r²SCAN, VASP also relaxed the states that are stable or nearly so in a larger supercell, of 128 atoms whose images lie 11.8 Å apart, and corrected them likewise. That changed their energies by +0.03 eV at +1, +0.02 eV at +1 with the hole trapped and +0.08 eV at 0. The results include those changes, while the structures and the relaxation that follows a capture are the first cell's. Any other charge takes the change of the nearest one that was repeated without a trapped carrier. Counting from the valence-band top, the first cell alone gave (+1/0) at 0.52 eV.", "At the level (+1/0) the hole is localised on and around one N (one with 3 Al and 1 Gd neighbours). Its energy is taken from the orbital that it empties, in the distorted cell with that orbital filled, since r²SCAN would spread it out, and moves with the valence-band top from r²SCAN to HSE06.", "At a charge of 0, it has 4 N at 2.19 to 2.23 Å, where Ga had 4 N at 1.94 Å. At a charge of +1 the defect has the localised hole. 47% of its orbital is on one N, with 25% on one Gd nearby. The N's 3 bonds to Al, of 1.85 Å, lengthen by between 0.06 and 0.08 Å, and its bond to Gd, of 2.20 Å, hardly changes.", "These energies put the crystal 2 meV per atom above its competing phases of other formulas, which is within the functional's error, so it is taken as level with them, which narrows the chemical potentials' range or fixes them.", "At a charge of +1 the defect can capture an electron from the conduction-band bottom, which frees 4.65 eV. The atoms then move, by 2.0 amu^½ Å in mass-weighted distance, and give 0.64 eV to phonons, so the emission peaks at 4.01 eV. Of that relaxation, 0.22 eV is the correction for the cell's size, mostly for the ions' polarisation beyond it. The motion and its forces are only those within the cell. By the forces that set off that motion, the phonons' mean energy is 71 meV, and so the Huang–Rhys factor is 9.1. That makes the band 0.50 eV wide at half its height in the cold, and 0.53 eV at 300 K. The two states' parabolas cross 6.3 eV up, which is the classical barrier to capture without light. Any error in HSE06's gap passes into these energies. Stiff modes rule the phonons' mean energy, so the Huang–Rhys factor is a lower bound. This isn't the light of a transition within Gd's own d or f shells, which wasn't calculated. In our tests of an earlier version of this method in GaN, emission peaks were 0.15 to 0.9 eV too low, or 4 to 26% of its gap.", "With the Fermi level at the valence-band top, the formation energy is 5.12 eV at a charge of +2 and 14.44 eV at −2. By these runs those charges are never stable, and in a larger cell the defect may not keep them.", "N₂ is taken as no richer than at 1000 K and 1 bar, and all else is at 0 K.", "The supercell's shape and volume were held, and the strain around this Gd reaches its images, so the formation energies may be too high or too low.", "HSE06 often makes so wide a gap too narrow, by a few tenths of an eV or, in the widest, by over 2 eV, so levels may lie further from one edge or both than is given, and one just inside the true gap may be missed. The edges' error also passes into the formation energies of charged states, and of those with a shallow or localised carrier.", "The chemical potentials rest on energies at 0 K in r²SCAN, by our DFT code, of the elements, the host and any competing phases, each relaxed within its symmetry and searched for lower magnetic states in small cells. Those phases were picked from lists of known and predicted crystals by earlier calculations and learned potentials' estimates, so one may have been missed. Unmeasured cells that seem to be only the host with a little of the guest weren't counted.", "The formation energy depends only on the difference between the two chemical potentials, and other pairs may give the same.", "In our DFT code's runs too the 4f electrons of Gd were held in the core, which can put a potential that is counted from the metal some tenths of an eV off."], "on HSE06": ["Our DFT code then relaxed the perfect cell and six of the defect's structures in HSE06, on the same lattice. The perfect cell's atoms moved by up to 0.01 Å, which gained 0.01 eV, and the defect's structures were given the same moves beforehand. The valence-band top and the gap of 5.23 eV are HSE06's by our DFT code for the crystal's own cell, whose atoms were relaxed likewise, but on a k-mesh and with its symmetry kept. That hardly changed the gap.", "At each structure's end our DFT code searched for a lower electronic state, with the net spin free. The atoms were held in that search, so it can miss a state that is lower only once they have moved. For the states that count it found none more than 0.03 eV lower.", "With r²SCAN, VASP also relaxed the states that are stable or nearly so in a larger supercell, of 128 atoms whose images lie 11.8 Å apart, and corrected them likewise. That changed their energies by +0.02 eV at +1 and +0.08 eV at 0. HSE06 wasn't run in that cell, and its energies at those charges are given the same changes. Any other charge takes the change of the nearest one that was repeated without a trapped carrier. Where its own hole is spread and not trapped, that state takes the change of the one without it.", "As the Fermi level rises through the gap, the defect's charge goes from +1 to 0. (+1/0) lies 0.24 eV above the valence-band top and 4.98 eV below the conduction-band bottom. No negative state was found to be stable in the gap.", "Counting from the valence-band top, the study from r²SCAN's energies, in the same gap, has (+1/0) at 0.58 eV. That study's energy at a charge of +1 isn't plain r²SCAN's, whose self-interaction tends to spread a carrier. The trapped hole's energy is taken from its orbital, as calculated in the same structure without that carrier.", "At a charge of 0, it has 4 N at 2.17 to 2.23 Å, where Ga had 4 N at 1.93 Å. At a charge of +1, with one unpaired electron and 59% of the atoms' spin on one N, it has 4 N at 2.16 to 2.22 Å, where Ga had 4 N at 1.93 Å.", "The defect's own relaxation in HSE06 gained 0.05 eV at +2, 0.05 eV at +1, 0.01 eV at 0, 0.01 eV at −1 and 0.01 eV at −2. With self-interaction taken out, the study in r²SCAN traps a hole 0.58 eV from the valence-band top, at a charge of +1. Methods can differ by half an eV or more on such a carrier, even on one structure.", "At a charge of +1 the defect can capture an electron from the conduction-band bottom, which frees 4.98 eV. The atoms then move, by 2.0 amu^½ Å in mass-weighted distance, and give 0.75 eV to phonons, so the emission peaks at 4.24 eV. Of that relaxation, 0.22 eV is the correction for the cell's size, mostly for the ions' polarisation beyond it. The motion and its forces are only those within the cell. By the forces that set off that motion, the phonons' mean energy is 71 meV, and so the Huang–Rhys factor is 11. That makes the band 0.54 eV wide at half its height in the cold, and 0.58 eV at 300 K. The two states' parabolas cross 6.0 eV up, which is the classical barrier to capture without light. Any error in HSE06's gap passes into these energies. Stiff modes rule the phonons' mean energy, so the Huang–Rhys factor is a lower bound. This isn't the light of a transition within Gd's own d or f shells, which wasn't calculated. This hybrid's light, as it's calculated here, wasn't checked against measurement.", "HSE06 often makes so wide a gap too narrow, by a few tenths of an eV or, in the widest, by over 2 eV, so levels may lie further from one edge or both than is given, and one just inside the true gap may be missed.", "The search can miss holes that are trapped on separate anions, and the hybrid was given a further start for them only where its notes say so, on one choice of atoms. So a state with several holes may lie lower than any here, by some tenths of an eV or more, which would move or add levels on the valence band's side."], "on DD-RSH-CAM": ["Our DFT code then relaxed the perfect cell and seven of the defect's structures in DD-RSH-CAM, on the same lattice. The perfect cell's atoms moved by up to 0.01 Å, which gained 0.00 eV, and the defect's structures were given the same moves beforehand. The valence-band top and the gap of 5.99 eV are DD-RSH-CAM's by our DFT code for the crystal's own cell, whose atoms were relaxed likewise, but on a k-mesh and with its symmetry kept. That hardly changed the gap. DD-RSH-CAM's share of exact exchange falls from 100% at short range to 23% at long range, which is the inverse of the crystal's electronic permittivity, and is half way between at 0.3 Å.", "At each structure's end our DFT code searched for a lower electronic state, with the net spin free. The atoms were held in that search, so it can miss a state that is lower only once they have moved. For the states that count it found none more than 0.03 eV lower.", "With r²SCAN, VASP also relaxed the states that are stable or nearly so in a larger supercell, of 128 atoms whose images lie 11.8 Å apart, and corrected them likewise. That changed their energies by +0.02 eV at +1 and +0.08 eV at 0. DD-RSH-CAM wasn't run in that cell, and its energies at those charges are given the same changes. Any other charge takes the change of the nearest one that was repeated without a trapped carrier. Where its own hole is spread and not trapped, that state takes the change of the one without it.", "As the Fermi level rises through the gap, the defect's charge goes from +1 to 0. (+1/0) lies 0.86 eV above the valence-band top and 5.12 eV below the conduction-band bottom. No negative state was found to be stable in the gap (though the crossing (0/−1) lies only 0.36 eV inside the conduction band).", "Counting from the valence-band top, the study from r²SCAN's energies, in HSE06's gap of 5.2 eV, has (+1/0) at 0.58 eV. That puts (+1/0) 4.65 eV below HSE06's conduction-band bottom. That study's energy at a charge of +1 isn't plain r²SCAN's, whose self-interaction tends to spread a carrier. The trapped hole's energy is taken from its orbital, as calculated in the same structure without that carrier.", "At a charge of 0, it has 4 N at 2.18 to 2.23 Å, where Ga had 4 N at 1.94 Å. At a charge of +1, with one unpaired electron and 65% of the atoms' spin on one N, it has 4 N at 2.17 to 2.23 Å, where Ga had 4 N at 1.94 Å.", "The defect's own relaxation in DD-RSH-CAM gained 0.05 eV at +2, 0.09 eV at +1, 0.01 eV at 0, 0.01 eV at −1 and 0.02 eV at −2. With self-interaction taken out, the study in r²SCAN traps a hole 0.58 eV from the valence-band top, at a charge of +1. Methods can differ by half an eV or more on such a carrier, even on one structure.", "At a charge of +1 the defect can capture an electron from the conduction-band bottom, which frees 5.12 eV. The atoms then move, by 2.0 amu^½ Å in mass-weighted distance, and give 0.83 eV to phonons, so the emission peaks at 4.30 eV. Of that relaxation, 0.22 eV is the correction for the cell's size, mostly for the ions' polarisation beyond it. The motion and its forces are only those within the cell. By the forces that set off that motion, the phonons' mean energy is 71 meV, and so the Huang–Rhys factor is 12. That makes the band 0.57 eV wide at half its height in the cold, and 0.61 eV at 300 K. The two states' parabolas cross 5.6 eV up, which is the classical barrier to capture without light. Any error in DD-RSH-CAM's gap passes into these energies. Stiff modes rule the phonons' mean energy, so the Huang–Rhys factor is a lower bound. This isn't the light of a transition within Gd's own d or f shells, which wasn't calculated. This hybrid's light, as it's calculated here, wasn't checked against measurement.", "The search can miss holes that are trapped on separate anions, and the hybrid was given a further start for them only where its notes say so, on one choice of atoms. So a state with several holes may lie lower than any here, by some tenths of an eV or more, which would move or add levels on the valence band's side."]}, "run_times": ["HSE06 single point, with a search for lower states, in our DFT code, 2 runs (64 atoms): 56 to 99 s each on 8 vCPUs (AMD EPYC).", "HSE06 relaxation, with a search for lower states, in our DFT code, 7 runs (64 atoms): 53 to 741 s each on 8 vCPUs (AMD EPYC, Intel Xeon).", "HSE06 band edges of the host in our DFT code (16 atoms): 16 s on 16 vCPUs (AMD EPYC).", "HSE06 relaxation of the host's own cell in our DFT code (16 atoms): 155 s on 8 vCPUs (Intel Xeon).", "HSE06 band edges of the host in our DFT code (16 atoms): 84 s on 8 vCPUs (Intel Xeon).", "DD-RSH-CAM single point, with a search for lower states, in our DFT code, 2 runs (64 atoms): 124 to 164 s each on 8 vCPUs (AMD EPYC, Intel Xeon).", "DD-RSH-CAM relaxation, with a search for lower states, in our DFT code, 8 runs (64 atoms): 70 to 1,141 s each on 8 vCPUs (AMD EPYC, Intel Xeon).", "DD-RSH-CAM band edges of the host in our DFT code (16 atoms): 28 s on 16 vCPUs (AMD EPYC).", "DD-RSH-CAM relaxation of the host's own cell in our DFT code (16 atoms): 94 s on 8 vCPUs (AMD EPYC).", "DD-RSH-CAM band edges of the host in our DFT code (16 atoms): 79 s on 8 vCPUs (AMD EPYC).", "HSE06 single point of a reference in our DFT code, 2 runs (2 to 4 atoms): 35 to 38 s each on 8 vCPUs (AMD EPYC).", "r²SCAN single point, with a search for lower states, in our DFT code, 3 runs (64 atoms): 20 to 92 s each on 8 vCPUs (AMD EPYC, Intel Xeon).", "r²SCAN single point of a reference in our DFT code, 2 runs (2 to 4 atoms): 4 s each on 8 vCPUs (AMD EPYC)."]}